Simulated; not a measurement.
{"formula": "Cu2Mg(PO4)2", "space_group": "P1", "property": "surface energy and band edges", "of": {"face": "(1 0 0)", "terminations": ["Cu, with O at 0.69 Å, O at 1.06 Å and Mg at 1.28 Å beneath it as cut", "O, with O at 0.37 Å and Cu at 0.57 Å beneath it as cut"]}, "method": {"name": "r²SCAN on a slab", "program": "dft"}, "notes": ["The cut breaks 9.5 Cu–O (1.91 to 1.97 Å) and 3.2 Mg–O (1.99 Å) bonds per nm², for the two new faces together.", "The slab's two sides differ, so its energy and stress are their means, and any pair of numbers is in the order of the terminations.", "The slab is bare and stoichiometric. A learned potential (PET-OMat) chose its cut.", "The remaining notes are on the crystal's structure and ground state.", "r²SCAN can choose the wrong magnetic order, or give one to a crystal that really has none."], "caution": "Some of these results are doubtful; see the notes after them.", "values": {"mean_surface_energy_J_per_m2": null, "ionisation_energy_eV": null, "electron_affinity_eV": null}, "structure": {"cell": {"a": 4.838, "b": 5.284, "c": 6.295, "alpha": 71.94, "beta": 87.13, "gamma": 68.82}, "sites": [["Cu", "1a", 0, 0, 0], ["Cu", "1a", 0.2766, 0.2213, 0.3136], ["Mg", "1a", 0.5619, 0.4709, 0.6246], ["P", "1a", 0.6386, 0.5678, 0.0946], ["P", "1a", 0.9191, 0.8675, 0.5409], ["O", "1a", 0.0443, -0.0048, 0.3145], ["O", "1a", 0.1273, 0.5664, 0.6561], ["O", "1a", 0.429, 0.8691, 0.9736], ["O", "1a", 0.5128, 0.4417, 0.3176], ["O", "1a", 0.6097, 0.8648, 0.4896], ["O", "1a", 0.6656, 0.3703, 0.9507], ["O", "1a", 0.8892, 0.0694, 0.6819], ["O", "1a", 0.9461, 0.5703, 0.1473]], "relaxed_in": "r²SCAN", "starting_structure": "a calculated one from the Materials Project", "slab": {"atoms": 130, "thickness_A": 22.5, "surface_cell": {"a": 6.85, "b": 9.39, "gamma": 100.5}}}, "ground_state": {"method": "r²SCAN", "program": "dft", "energy_above_hull_meV_per_atom": 4, "magnetic_order": "antiferromagnetic"}, "notes_on_the_results": {"notes": ["As cut, the slab has an electric field inside, from a polar cut or from charge that passes between its sides, and it wasn't relaxed. Another termination of this face needn't have one. Such a field tilts a slab's levels, and makes its energy depend on its thickness. So its figures are unreliable, and none is given as a value.", "The remaining notes are on the crystal's structure and ground state.", "Learned potentials relaxed some other structures of this formula and put them higher, and DFT didn't calculate them, so one may still be lower.", "Without a U, the gap in r²SCAN of a compound with moments on an open d shell can be several times too narrow."], "on_the_method": {"known_error": "None applies, since it gives no value."}}, "run_times": {"this_property": ["The learned potential PET-OMat, first guess at the structure, which DFT may not use (26 atoms): 12 s on 4 vCPUs (AMD EPYC).", "The learned potential PET-OMat, screening and relaxations of candidate slabs, 5 runs: from 2.0 min (at most 96 atoms, 1 face) to 7.3 min (at most 96 atoms, 9 faces) on 16 vCPUs, summing to 21 min.", "r²SCAN single point, 27 runs (spin-polarised): from 19 s (26 atoms, 54 k-points) to 44 min (130 atoms, 49 k-points, cell with vacuum) on 16 vCPUs, summing to 3.8 h.", "r²SCAN relaxation in a fixed cell, 8 runs (spin-polarised, cell with vacuum): from 96 s (78 atoms, 6 k-points, 6 steps) to 16 min (130 atoms, 24 k-points, 4 steps) on 16 vCPUs, summing to 54 min.", "r²SCAN single point with band energies, 4 runs (spin-polarised): from 24 s (26 atoms, 30 k-points, bands at 1 k-point) to 35 min (130 atoms, 49 k-points, bands at 20 k-points, cell with vacuum) on 16 vCPUs (Intel Xeon), summing to 63 min.", "HSE06 single point with band energies (26 atoms, 30 k-points, bands at 7 k-points, spin-polarised): 1.8 min on 16 vCPUs (Intel Xeon).", "HSE06 single point, 3 runs (78 atoms, spin-polarised, cell with vacuum): from 5.5 min (6 k-points) to 23 min (9 k-points) on 16 vCPUs, summing to 37 min.", "Together these used 107 vCPU-hours.", "These runs were for 5 cuts of its faces together."]}}